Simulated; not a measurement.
{"formula": "Zr6CrSb2", "space_group": "P-62m", "property": "relaxed structure and formation energy", "method": {"name": "r²SCAN", "program": "dft", "known_error": "On magnetic metals in our tests, it missed measured formation enthalpies by 0.08 eV per atom and volumes by 2% on average. Its competing phases and elements may have used any of our builds. Put on one zero, their energies agreed within 0.13 meV per atom in nine of ten, but about one magnetic run in fifty ended in another state."}, "notes": ["A learned potential took the relaxation's first steps, and DFT finished it. No distortion of lower symmetry was looked for, except any that an order of spins or orbitals brings, so the crystal may be unstable against one.", "The values with spin–orbit coupling rest on a further run, with no atom moved and the spins started along c. All the others leave it out.", "The hull is built from a list of measured and predicted phases of these elements, in the same method. Most of those were relaxed by a learned potential and then loosely by DFT, which in a few left the potential's cell as it was.", "In our tests the cohesive energies of 22 transition metals missed by 0.4 eV per atom on average, and a compound carries its elements' errors in proportion.", "The states at the Fermi level are averaged over about 0.1 eV.", "A label such as Zr1 counts that element's sites, in the structure's order.", "Our list of phases has no other structure of this formula, so none was compared.", "r²SCAN puts the magnetic metals Cr, Fe and Co too low in energy beside many of their compounds, so one that has been made can seem unstable, most of all where that element is among its competing phases. In our tests, the formation energies of CoSb, Co₂P, Zr₂Co, HfCo₂, FeGe, FeSi and Cr₃Si lay about 0.1 to 0.2 eV per atom above measured ones, but those of Pt's alloys with Cr or Fe (CrPt₃, FePt, FePt₃ and Fe₃Pt) lay about as far below.", "r²SCAN can give a metal moments that are too large, or that the real one lacks, and can choose the wrong order."], "caution": "Some of these results are doubtful; see the notes after them.", "values": {"formation_energy_eV_per_atom": -0.485, "energy_above_hull_meV_per_atom": 28, "cohesive_energy_eV_per_atom": 5.23, "band_gap_eV": 0.0, "states_at_fermi_level_per_eV_per_atom": 0.73, "unenhanced_sommerfeld_coefficient_mJ_per_K2_per_mol_of_atoms": 1.73, "density_g_per_cm3": 7.08, "volume_Å3_per_atom": 21.95, "magnetic_order": "antiferromagnetic", "kind_of_order_is_decided_in_this_method": false, "net_moment_μB_per_formula_unit": 0.0, "formation_energy_with_spin_orbit_eV_per_atom": -0.485, "band_gap_with_spin_orbit_eV": 0.0, "states_at_fermi_level_with_spin_orbit_per_eV_per_atom": 0.73, "dimensions_of_bonding": 3, "is_polar": false, "nearest_neighbours_Å": {"Zr–Cr": 2.68, "Zr–Sb": 3.0}, "neighbours": {"Zr1": "4 Sb at 3.03 Å, 1 Cr at 3.13 Å and 8 Zr (4 at 3.31, 2 at 3.34 and 2 at 3.77 Å)", "Zr2": "2 Cr at 2.68 Å (89° apart), 2 Sb at 3.00 Å and 10 Zr (8 at 3.29 to 3.34 and 2 at 3.77 Å)", "Cr": "9 Zr (6 at 2.68 and 3 at 3.13 Å)", "Sb": "9 Zr (3 at 3.00 and 6 at 3.03 Å)"}, "shortest_distances_of_other_pairs_Å": {"Cr–Cr": 3.77, "Sb–Sb": 3.77}, "lowest_mixture_of_other_formulas": [{"formula": "Zr3Sb", "space_group": "I-4", "share_of_atoms": 0.889, "formation_energy_eV_per_atom": -0.577, "structure_is_from": "the Materials Project"}, {"formula": "Cr", "share_of_atoms": 0.111}], "energy_above_that_mixture_meV_per_atom": 28}, "structure": {"cell": {"a": 7.783, "c": 3.766}, "sites": [["Zr", "3f", 0.4016, 0, 0], ["Zr", "3g", 0.7559, 0, 0.5], ["Cr", "1a", 0, 0, 0], ["Sb", "2d", "1/3", "2/3", 0.5]], "relaxed_in": "r²SCAN", "before_relaxation": {"source": "a calculated one from the Alexandria database", "space_group": "P-62m", "cell": {"a": 7.822, "c": 3.683}, "sites": [["Zr", "3f", 0.3999, 0, 0], ["Zr", "3g", 0.7585, 0, 0.5], ["Cr", "1a", 0, 0, 0], ["Sb", "2d", "1/3", "2/3", 0.5]]}}, "notes_on_the_results": {"notes": ["The formation energy is relative to ω-Zr (lower in r²SCAN than its usual form), antiferromagnetic bcc Cr and rhombohedral Sb.", "The magnetic order is undecided, since the lowest states are too close to rank with confidence."]}, "run_times": {"relaxation_and_ground_state": ["The learned potential PET-OMat, first guess at the structure, which DFT may not use (9 atoms): 12 s on 4 vCPUs (AMD EPYC).", "r²SCAN single point, 8 runs (9 atoms): from 13 s (275 k-points, light settings) to 51 s (637 k-points, spin-polarised) on 4 vCPUs (AMD EPYC), summing to 4.3 min.", "r²SCAN single point, 6 runs (spin-polarised): from 15 s (18 atoms, 150 k-points, light settings) to 41 s (36 atoms, 75 k-points, light settings) on 16 vCPUs (AMD EPYC), summing to 3.2 min.", "r²SCAN relaxation, 2 runs (spin-polarised): 23 s (9 atoms, 250 k-points, 7 steps) and 37 s (18 atoms, 120 k-points, 5 steps) on 16 vCPUs (AMD EPYC).", "r²SCAN single point with band energies (18 atoms, 312 k-points, bands at 128 k-points, spin-polarised): 1.9 min on 16 vCPUs (AMD EPYC).", "r²SCAN single point with density of states (18 atoms, 64 k-points, 512-point k-mesh for the density of states, spin-polarised): 42 s on 16 vCPUs (AMD EPYC).", "r²SCAN+SOC single point with density of states (18 atoms, 64 k-points, 512-point k-mesh for the density of states): 1.8 min on 16 vCPUs (AMD EPYC).", "Together these used 2.6 vCPU-hours."]}}